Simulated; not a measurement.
{"formula": "C5H9N2O8Y", "space_group": "C222_1", "property": "piezoelectric response", "method": {"name": "r²SCAN+rVV10, from the Berry phases and stresses of strained cells, the Born charges and the vibrations at Γ, at 0 K, with the response to a field in r²SCAN", "program": "dft", "known_error": "In our tests of r²SCAN on three crystals like wurtzite, d₃₃ was 2 to 20% from the measured one, and a soft crystal's coefficients, or those whose electrons' and atoms' parts largely cancel, can be much further off."}, "notes": ["The coefficients are the independent ones of one domain, in Voigt's notation, with x along a and y in the plane of a and b. e is for a held strain, and d for a free crystal. Both change sign in the inverted crystal.", "The remaining notes are on the crystal's structure and ground state.", "The gap in r²SCAN+rVV10 is typically 20 to 30% too narrow, by our tests."], "caution": "Some of these results are doubtful; see the notes after them.", "structure": {"cell": {"a": 6.623, "b": 18.414, "c": 8.37}, "sites": [["N", "8c", 0.1401, 0.0604, 0.3333], ["H", "4a", 0.2567, 0, 0], ["H", "4b", 0, 0.1524, 0.25], ["H", "4b", 0, 0.8132, 0.25], ["H", "8c", 0.1586, 0.0054, 0.3275], ["H", "8c", 0.1954, 0.2101, 0.0503], ["H", "8c", 0.237, 0.0911, 0.3996], ["Y", "4b", 0, 0.3568, 0.25], ["C", "4a", 0.4234, 0, 0], ["C", "4b", 0, 0.0933, 0.25], ["C", "4b", 0, 0.873, 0.25], ["C", "8c", 0.2297, 0.2565, 0.971], ["O", "8c", 0.0141, 0.4495, 0.0699], ["O", "8c", 0.1651, 0.0951, 0.7738], ["O", "8c", 0.1748, 0.3183, 0.0161], ["O", "8c", 0.1787, 0.2559, 0.3426]], "relaxed_in": "r²SCAN+rVV10", "starting_structure": "a measured one from the Crystallography Open Database"}, "values": {"largest_longitudinal_e_C_per_m2": null, "largest_longitudinal_d_pC_per_N": null, "largest_shear_d_pC_per_N": null, "size_of_hydrostatic_d_pC_per_N": null, "largest_longitudinal_g_mV_m_per_N": null, "largest_thickness_coupling_k2_percent": null, "largest_shear_thickness_coupling_k2_percent": null, "largest_clamped_film_e31f_C_per_m2": null, "largest_harvesting_figure_GPa": null, "e_C_per_m2": null, "d_pC_per_N": null}, "ground_state": {"method": "r²SCAN+rVV10", "program": "dft", "energy_above_hull_meV_per_atom": 124, "magnetic_order": "none"}, "notes_on_the_results": {"notes": ["No reliable coefficients were found. With the atoms free, the lowest eigenvalue of the elastic constants, which counts a shear's constant twice, is −4.8 GPa. That rests on the vibration at 33 cm⁻¹, a small error in which would change it greatly, so the calculation can't tell whether the crystal is mechanically stable. The lowest eigenvalue belongs to the strain ε₄, with x along a and y in the plane of a and b. What the strained cells gave in r²SCAN+rVV10 follows. Those numbers are for a cell that is held in this shape, and don't count as results. Elastic constants, with the atoms free and no field: C₁₁ = 70.8, C₁₂ = 34.1, C₁₃ = 30.2, C₂₂ = 89.8, C₂₃ = 47.7, C₃₃ = 45.2, C₄₄ = −2.4, C₅₅ = 18.4 and C₆₆ = 9.7 GPa. Piezoelectric stress coefficients, with x along a and y in the plane of a and b: e₁₄ = 0.16, e₂₅ = −0.03 and e₃₆ = −0.02 C/m².", "The lowest vibration at Γ, at 33 cm⁻¹, is too near zero to tell whether the crystal would distort."]}, "run_times": {"this_property": ["r²SCAN+rVV10 finite-difference Γ-point phonons with their ground state (50 atoms, 24 k-points): 11 min on 16 vCPUs (Intel Xeon).", "r²SCAN DFPT permittivity and Born charges with their ground state (50 atoms, 24 k-points, further k-points of its own for the field's response): 29 s on 16 vCPUs (Intel Xeon).", "r²SCAN+rVV10 single point with Berry-phase polarisation, 7 runs (50 atoms, 48 k-points): 11 to 17 s each on 16 vCPUs, summing to 96 s.", "Together these used 3.4 vCPU-hours."]}}